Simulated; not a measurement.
{"formula": "Ti2MnRh2CuAl2", "space_group": "P-4m2", "property": "relaxed structure and formation energy", "method": {"name": "r²SCAN", "program": "dft", "known_error": "On alloys and other crystals with few anions or none in our tests, it missed measured formation enthalpies by 0.05 eV per atom and volumes by 1.5% on average. Its competing phases and elements may have used one too. Put on one zero, their energies agreed within 0.13 meV per atom in nine of ten, but about one magnetic run in fifty ended in another state."}, "notes": ["A learned potential took the relaxation's first steps, and DFT finished it. No distortion of lower symmetry was looked for, except any that an order of spins or orbitals brings, so the crystal may be unstable against one.", "The hull is built from a list of measured and predicted phases of these elements, in the same method. Most of those were relaxed by a learned potential and then loosely by DFT, which in a few left the potential's cell as it was.", "In our tests the cohesive energies of 22 transition metals missed by 0.4 eV per atom on average, and a compound carries its elements' errors in proportion.", "The states at the Fermi level are averaged over about 0.1 eV.", "A label such as Rh1 counts that element's sites, in the structure's order.", "Our list of phases has no other structure of this formula, so none was compared."], "values": {"formation_energy_eV_per_atom": -0.704, "energy_above_hull_meV_per_atom": 0, "cohesive_energy_eV_per_atom": 5.02, "band_gap_eV": 0.0, "states_at_fermi_level_per_eV_per_atom": 0.31, "unenhanced_sommerfeld_coefficient_mJ_per_K2_per_mol_of_atoms": 0.72, "density_g_per_cm3": 7.3, "volume_Å3_per_atom": 13.47, "magnetic_order": "none", "dimensions_of_bonding": 3, "is_polar": false, "nearest_neighbours_Å": {"Ti–Mn": 2.56, "Ti–Rh": 2.56, "Mn–Al": 2.59, "Rh–Al": 2.59, "Cu–Al": 2.61}, "neighbours": {"Ti": "2 Mn at 2.56 Å, 4 Rh (2 at 2.56 and 2 at 2.64 Å), 2 Cu at 2.64 Å and 5 Al (1 at 2.94 and 4 at 2.98 Å)", "Mn": "4 Ti at 2.56 Å, 4 Al at 2.59 Å and 6 Rh (4 at 2.98 and 2 at 3.03 Å)", "Rh1": "4 Ti at 2.56 Å, 4 Al at 2.59 Å, 4 Mn at 2.98 Å and 2 Cu at 3.03 Å", "Rh2": "4 Al at 2.61 Å, 4 Ti at 2.64 Å, 4 Cu at 2.98 Å and 2 Mn at 3.03 Å", "Cu": "4 Al at 2.61 Å, 4 Ti at 2.64 Å and 6 Rh (4 at 2.98 and 2 at 3.03 Å)", "Al": "2 Mn at 2.59 Å, 4 Rh (2 at 2.59 and 2 at 2.61 Å), 2 Cu at 2.61 Å and 5 Ti (1 at 2.94 and 4 at 2.98 Å)"}, "lowest_mixture_of_other_formulas": [{"formula": "Ti13Rh8Al9", "space_group": "R3m", "share_of_atoms": 0.402, "formation_energy_eV_per_atom": -0.801, "structure_is_by_analogy": true}, {"formula": "Mn2Cu", "space_group": "I4/mmm", "share_of_atoms": 0.188, "formation_energy_eV_per_atom": -0.118, "structure_is_from": "our own calculations"}, {"formula": "Rh2TiAl", "space_group": "I4/mmm", "share_of_atoms": 0.179, "formation_energy_eV_per_atom": -1.077, "structure_is_from": "OQMD"}, {"formula": "Cu2TiAl", "space_group": "Fm-3m", "share_of_atoms": 0.125, "formation_energy_eV_per_atom": -0.337, "structure_is_from": "the Materials Project"}, {"formula": "RhAl", "space_group": "Pm-3m", "share_of_atoms": 0.107, "formation_energy_eV_per_atom": -1.167, "structure_is_from": "the Materials Project"}], "energy_above_that_mixture_meV_per_atom": 0}, "structure": {"cell": {"a": 4.218, "c": 6.058}, "sites": [["Ti", "2g", 0, 0.5, 0.2383], ["Mn", "1a", 0, 0, 0], ["Rh", "1b", 0.5, 0.5, 0], ["Rh", "1d", 0, 0, 0.5], ["Cu", "1c", 0.5, 0.5, 0.5], ["Al", "2g", 0, 0.5, 0.7526]], "relaxed_in": "r²SCAN", "before_relaxation": {"source": "a calculated one from the Open Quantum Materials Database", "space_group": "P-4m2", "cell": {"a": 4.236, "c": 6.087}, "sites": [["Ti", "2g", 0, 0.5, 0.2381], ["Mn", "1a", 0, 0, 0], ["Rh", "1b", 0.5, 0.5, 0], ["Rh", "1d", 0, 0, 0.5], ["Cu", "1c", 0.5, 0.5, 0.5], ["Al", "2g", 0, 0.5, 0.7516]]}}, "notes_on_the_results": {"notes": ["The formation energy is relative to ω-Ti (lower in r²SCAN than its usual form), antiferromagnetic δ-Mn (lower in r²SCAN than its usual form), fcc Rh, fcc Cu and fcc Al.", "This is the lowest state found from six collinear starts. With the two compared states relaxed and with the full k-points, this state lies 177 meV per Mn below parallel spins. Of the final runs with clear moments, the lowest is antiferromagnetic, with moments of up to 3.2 μB, and lies 159 meV per Mn above the ground state."]}, "run_times": {"relaxation_and_ground_state": ["The learned potential PET-OMat, first guess at the structure, which DFT may not use (8 atoms): 13 s on 4 vCPUs (Intel Xeon).", "r²SCAN single point, 14 runs: from 14 s (8 atoms, 392 k-points, light settings) to 65 s (16 atoms, 196 k-points, spin-polarised, light settings) on 4 vCPUs (AMD EPYC), summing to 7.2 min.", "r²SCAN single point, 5 runs (16 atoms, spin-polarised): from 13 s (200 k-points, light settings) to 31 s (250 k-points, light settings) on 16 vCPUs (AMD EPYC), summing to 2.2 min.", "r²SCAN relaxation (8 atoms, 384 k-points, 5 steps): 18 s on 4 vCPUs (AMD EPYC).", "r²SCAN relaxation, 3 runs (spin-polarised): from 15 s (8 atoms, 294 k-points, 6 steps) to 28 s (16 atoms, 200 k-points, 4 steps) on 16 vCPUs (AMD EPYC), summing to 70 s.", "r²SCAN single point, 3 runs (8 atoms, spin-polarised, light settings): from 44 s (392 k-points) to 69 s (512 k-points) on 4 vCPUs (AMD EPYC), summing to 2.6 min.", "r²SCAN single point with band energies (8 atoms, 392 k-points, bands at 207 k-points): 25 s on 4 vCPUs (AMD EPYC).", "Together these used 97 vCPU-minutes."]}}